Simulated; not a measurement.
{"formula": "Tl3CuZn2F9", "space_group": "C2/m", "property": "altermagnetism and spin splitting", "method": {"name": "r²SCAN+U (U = 3 eV on Cu)", "program": "dft", "known_error": "Its classing of a given order agreed with a second analysis for all 137 antiferromagnets in our tests, so it is as sure as the calculated order and structure."}, "notes": ["These values belong to the calculated collinear order, which may well not be the real one, and another order would have others.", "The values leave out spin–orbit coupling.", "The remaining notes are on the crystal's structure and ground state.", "In our tests on five chlorides and bromides, the gap in r²SCAN with a U was up to 1.5 eV too narrow. We have tested no fluoride, whose gap may be several eV too narrow.", "r²SCAN+U can choose the wrong magnetic order, or give one to a crystal that really has none.", "Where Cu is beyond divalent, the gap and the moments can be false: r²SCAN with a U gave both to LaCuO₃, whose films are paramagnetic metals (Wang et al., arXiv:2504.07369, 2025).", "With a U, an order of the d orbitals can distort a crystal far more than it really does."], "values": {"is_altermagnet": false, "largest_spin_moment_within_a_sphere_μB": 0.81}, "structure": {"cell": {"a": 10.261, "b": 5.744, "c": 7.156, "beta": 92.5}, "sites": [["Tl", "2a", 0, 0, 0], ["Tl", "4i", 0.3291, 0, 0.6645], ["Cu", "2c", 0, 0, 0.5], ["Zn", "4i", 0.3373, 0, 0.1647], ["F", "2b", 0, 0.5, 0], ["F", "4e", 0.25, 0.25, 0], ["F", "4i", 0.1844, 0, 0.327], ["F", "8j", 0.0749, 0.2417, 0.6644]], "relaxed_in": "r²SCAN+U (U = 3 eV on Cu)", "starting_structure": "a calculated one from the Alexandria database"}, "ground_state": {"method": "r²SCAN+U", "program": "dft", "energy_above_hull_meV_per_atom": 9, "magnetic_order": "antiferromagnetic"}, "notes_on_the_results": {"notes": ["In the calculated order, spins are opposed in all of the Cu–Cu pairs at 5.74 Å and in half at 5.88 Å. The real crystal's pattern can be another.", "It isn't an altermagnet, since a translation takes one spin's atoms to the other's, which makes the two spins' bands the same at every k-point. None of the orders that were searched is one.", "The remaining notes are on the crystal's structure and ground state.", "The crystal's relaxation began in space group P-3m1 with 15 atoms in the primitive cell, and didn't keep that symmetry."]}}